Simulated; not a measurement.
{"formula": "Sr2TiO3F2", "space_group": "P4/nmm", "property": "point defect", "of": {"defect": "La on Sr's site", "site": ["Sr", "2c", 0.25, 0.25, 0.3966]}, "method": {"name": "HSE06 supercell at one k-point, with the atoms held where r²SCAN left them after a search in PBEsol, and corrected for its size", "program": "VASP 6.6.1, with our DFT code for the band gap and the permittivities, and pydefect 0.10.1 for the correction"}, "notes": ["Charges from +1 to −1 were calculated, in a supercell of 128 atoms whose images lie 10.7 Å apart. There, at one mean-value k-point, away from Γ, VASP relaxed eleven defect structures with PBEsol, and then, with r²SCAN, the best at each charge that the defect held. A relaxation stops, often at its first step in the second functional, once it is predicted to gain under 4 meV more in the first or 8 meV in the second, and that gain is counted. One that runs out of steps may have up to 50 meV left. The size correction (after Kumagai and Oba) uses a static permittivity of 10 to 22 by axis. Of two sites it is on the one that is lowest at a charge of +1, by 0.06 eV in PBEsol. Its other charges were started only there, and on another site its levels may differ.", "Only the nearest neighbours are listed, so longer bonds may be left out.", "In such a compound of Ti, HSE06's gap may be too wide as well as too narrow, and the levels' depths err with it.", "The remaining notes are on the crystal's structure and ground state.", "The gap in r²SCAN is typically 20 to 30% too narrow, by our tests."], "caution": "Some of these results are doubtful; see the notes after them.", "structure": {"origin_choice": 2, "cell": {"a": 3.778, "c": 15.694}, "sites": [["Sr", "2c", 0.25, 0.25, 0.0967], ["Sr", "2c", 0.25, 0.25, 0.3966], ["Ti", "2c", 0.25, 0.25, 0.7372], ["O", "2c", 0.25, 0.25, 0.8484], ["O", "4f", 0.75, 0.25, 0.2948], ["F", "2a", 0.75, 0.25, 0], ["F", "2c", 0.25, 0.25, 0.5566]], "relaxed_in": "r²SCAN", "starting_structure": "a calculated one from the Materials Cloud three-dimensional crystals database, as copied in the data set Massive Atomic Diversity"}, "values": {"host_band_gap_eV": 3.96, "stable_charges": [1, 0], "further_charges_may_be_stable": true, "transition_levels": [{"charges": "+1/0", "above_valence_band_eV": null, "below_conduction_band_eV": null}]}, "ground_state": {"method": "r²SCAN", "program": "our DFT code", "energy_above_hull_meV_per_atom": 75, "magnetic_order": "none"}, "notes_on_the_results": {"notes": ["VASP then ran HSE06 on two of the defect's structures and on the perfect cell, with the atoms held. Those are the states that were stable in r²SCAN or might become so, with any other spin that lay lowest in PBEsol but that neither of the two could hold, and the hybrid hasn't tested any other charge. The valence-band top is the perfect cell's highest level, moved by r²SCAN's step from its k-point to the true top, and the gap of 4.0 eV is HSE06's by our DFT code.", "As the Fermi level rises through the gap, the defect's charge goes from +1 to 0. (+1/0) isn't settled: at a charge of 0, the study in r²SCAN, with self-interaction taken out, traps its electron, and the hybrid binds it less than that study does, and by under 0.6 eV if at all, on a structure from that study. It isn't known whether the defect can turn negative.", "Counting from the valence-band top, the study from r²SCAN's energies, in the same gap, has (+1/0) at 3.38 eV. That study's energy at a charge of 0 isn't plain r²SCAN's, whose self-interaction tends to spread a carrier. The trapped electron's energy is taken from its orbital, as calculated in the same structure without that carrier. Not all of that study's levels are settled.", "At a charge of +1, it has 4 O at 2.37 Å and 5 F at 2.48 to 2.71 Å, where Sr had 4 O at 2.47 Å and 5 F at 2.51 to 2.77 Å.", "With self-interaction taken out, the study in r²SCAN traps an electron 0.58 eV from the conduction-band bottom, at a charge of 0. Methods can differ by half an eV or more on such a carrier, even on one structure.", "Where La has a partly filled d or f shell, its levels are less sure, since its structures and spins come from semilocal functionals, and a hybrid too can misplace such a shell. At a charge of −1 the extra electrons spread widely from each of the search's usual starting structures that settled in PBEsol, whose conduction band lies too low. So four distorted starting structures were relaxed again at a k-point where that band lies 0.53 eV higher. None gave a settled structure with those electrons localised in the gap. A DX centre isn't ruled out.", "These further numbers aren't settled. A state at a charge of 0 isn't counted, since a carrier is bound less than in r²SCAN with its self-interaction taken out. If it is counted, then by HSE06's own states, at +1 and 0, (+1/0) lies 0.18 eV below the conduction-band bottom.", "No starting structure put a second electron into the first one's distortion, so a state with two may lie lower than any here, which would deepen its level or add one."], "on_the_method": {"known_error": "Twenty donors' levels were 0.13 eV from measured ones on average, but the eight deeper than 0.1 eV were 0.3 off and the worst 1.2."}}, "run_times": {"this_property": ["Our DFT code, r²SCAN single point (16 atoms, 36 k-points): 7 s on 4 vCPUs (AMD EPYC).", "Our DFT code, HSE06 single point with band energies (16 atoms, 36 k-points, bands at 2 k-points): 45 s on 16 vCPUs (AMD EPYC).", "Our DFT code, r²SCAN single point with band energies (16 atoms, 98 k-points, bands at 4 k-points): 12 s on 4 vCPUs (AMD EPYC).", "Our DFT code, r²SCAN DFPT Γ-point phonons, permittivity and Born charges with their ground state (16 atoms, 36 k-points, further k-points of its own for the field's response): 26 s on 16 vCPUs (AMD EPYC).", "pydefect, finite-size charge corrections, 15 runs: 2 to 4 s each on 4 vCPUs, summing to 41 s.", "Its runs, timed or not, include those on the perfect crystal, and the semilocal search for the defect's structures."]}}